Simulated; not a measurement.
{"material": "amorphous Y₂Zr₂O₇ on monolayer WSe₂", "family": "amorphous insulators on monolayer channels", "design": {"channel": "WSe2", "host": "Zr", "guest": "Y", "share": 0.5, "nitrogen": 0}, "what": "one periodic stack of amorphous Y₂Zr₂O₇ and monolayer WSe₂, with two interfaces", "formula": "W12Y22Zr22H8O81Se24", "method": "A stack is periodic, with one perfect trigonal prismatic sheet of 12 formula units between the two faces of a film of the insulator. The film was melted and quenched alone by the learned potential PET-MAD, with every mass set to 25 u, and four hydrogens on each face, which extra anions balance (two H₂O in an oxide). Restraints kept it within 21 Å, the anions apart, and each hydrogen on an anion near its face. That potential, with D3's dispersion, laid the sheet on the film and set the stack's height. Then r²SCAN+rVV10 relaxed its atoms for up to about eight steps at Γ, and r²SCAN at one other k-point lined up the sheet and the film's middle by the potentials at their atoms. The insulator's edges are medians over 6 cells of the glass alone, which PET-MAD quenched and r²SCAN relaxed. They are from PBE0 with 1/ε∞ of exact exchange, in one snapshot of PET-MAD's zero-point and 300 K vibrations. The sheet is cut from the 2H crystal, as r²SCAN+rVV10 relaxes that. Its edges are the free sheet's in HSE06, each moved as spin–orbit coupling moves r²SCAN's. The code is our DFT code, but for the crystal, the spin–orbit shifts and the glass's ε∞, which are VASP's.", "check_against_measurements": {"summary": "This method failed its check, against 20 barriers for holes by photoemission on MoS₂ and WS₂ of one or more layers. A change of insulator was 1.31 eV off (root mean square), where 0.5 was allowed and predicting no change gives 1.28. The values were 1.0 eV off, and the worst, one each of TiO₂ and ZnO, 2.5 eV. Three changes of channel on silica were 0.95 eV off, against 0.57. Six conduction edges by internal photoemission were from 0.4 eV too low to 1.4 eV too high. These figures are from before hydrogen was tethered to the anions in the melt. The channel's gap, which the barrier for electrons subtracts, is unchecked, as are the density, the permittivity and the bonds.", "properties": {}}, "caveats": ["The barriers rest on the dipoles of the film's faces, which the potential and the assumed amount of hydrogen set, and the standard errors leave that out. The potential feels no long-range field, and nothing keeps a film unpolarised. So a stack's barriers are for the film's middle, between faces whose own can differ by 2 eV. An insulator that is grown on a sheet may meet it quite differently, and its screening of the sheet's gap isn't included.", "A stack has a gap if r²SCAN gives it over 0.3 eV at its one k-point. The others are averaged in, and the mean is unsound if they are the majority.", "By our own rule, a cell is partly crystallised if its cations' strongest Bragg peak is over half a perfect crystal's. Glassy ones have 0.15 to 0.4 of it, and some lie between.", "The hybrid's gaps of these glasses can miss those of real films by about 2 eV either way. Silica's is 9.9 eV against a measured 8.9 (Afanas'ev and Stesmans, 2000).", "The quick quench leaves defects in some films, such as molecules of water, or silicon with under four anions."], "this_stack": {"electron_barrier_ev": 1.683, "hole_barrier_ev": 2.28, "r2scan_gap_at_one_k_point_ev": 2.275}, "mean_of_all_stacks": {"electron_barrier_ev": 1.935, "hole_barrier_ev": 2.029, "percent_with_a_gap": 100.0}, "partly_crystallised": false, "strongest_bragg_peak_of_the_cations": 0.231, "closest_pair_across_without_hydrogen": {"atoms": "Se–O", "angstrom": 3.04}, "hydrogens_on_no_anion": 0, "oxygens_with_two_or_more_hydrogens": 0, "quench_ps": 14.7, "structure_from_learned_potential": {"lattice_angstrom": [[11.424, 0.0, 0.0], [-5.712, 9.894, 0.0], [0.0, 0.0, 25.44]], "sites_fractional": [["W", 0.1989, 0.6535, 0.0572], ["Se", 0.8666, 0.3204, 0.9922], ["Se", 0.8668, 0.3213, 0.1212], ["W", 0.3662, 0.9872, 0.0581], ["Se", 0.0324, 0.6542, 0.992], ["Se", 0.0322, 0.6532, 0.1223], ["W", 0.1993, 0.1542, 0.0574], ["Se", 0.8665, 0.8222, 0.9922], ["Se", 0.8665, 0.8218, 0.123], ["W", 0.3649, 0.4864, 0.0581], ["Se", 0.0331, 0.1536, 0.9914], ["Se", 0.033, 0.1549, 0.1227], ["W", 0.5332, 0.8219, 0.0582], ["Se", 0.2008, 0.4881, 0.9917], ["Se", 0.1985, 0.4873, 0.1228], ["W", 0.5323, 0.3204, 0.0576], ["Se", 0.2007, 0.9871, 0.9929], ["Se", 0.1989, 0.9875, 0.1231], ["W", 0.7011, 0.6552, 0.0578], ["Se", 0.3662, 0.3209, 0.9924], ["Se", 0.3659, 0.3204, 0.1231], ["W", 0.8662, 0.9884, 0.0574], ["Se", 0.5333, 0.6538, 0.9942], ["Se", 0.5328, 0.6539, 0.1231], ["W", 0.6983, 0.1531, 0.0574], ["Se", 0.3666, 0.8208, 0.9926], ["Se", 0.3651, 0.8197, 0.1232], ["W", 0.8664, 0.4883, 0.0567], ["Se", 0.5312, 0.1532, 0.9926], ["Se", 0.5332, 0.1547, 0.1231], ["W", 0.0325, 0.8207, 0.0576], ["Se", 0.6988, 0.4876, 0.9917], ["Se", 0.7007, 0.4874, 0.1222], ["W", 0.0344, 0.321, 0.0568], ["Se", 0.6989, 0.987, 0.992], ["Se", 0.6999, 0.9886, 0.1232], ["O", 0.2556, 0.4426, 0.4133], ["O", 0.789, 0.2302, 0.7682], ["O", 0.4751, 0.0079, 0.5779], ["O", 0.2025, 0.2798, 0.2851], ["Zr", 0.2707, 0.5359, 0.4887], ["Y", 0.4223, 0.4265, 0.2955], ["O", 0.9182, 0.5354, 0.8013], ["O", 0.7498, 0.1824, 0.5317], ["Y", 0.2123, 0.2379, 0.7186], ["O", 0.4786, 0.6442, 0.4638], ["Y", 0.5795, 0.4535, 0.5348], ["O", 0.4658, 0.8221, 0.3876], ["Y", 0.6886, 0.7663, 0.8329], ["Zr", 0.4085, 0.1744, 0.6419], ["Zr", 0.1824, 0.0562, 0.4737], ["O", 0.0175, 0.3501, 0.3613], ["Zr", 0.374, 0.4972, 0.831], ["O", 0.8262, 0.9795, 0.8667], ["Y", 0.7194, 0.4754, 0.8466], ["O", 0.5498, 0.4965, 0.3733], ["O", 0.9455, 0.4729, 0.6948], ["O", 0.7671, 0.5368, 0.6831], ["Zr", 0.0303, 0.7449, 0.3154], ["O", 0.2297, 0.3018, 0.8697], ["Zr", 0.5133, 0.6526, 0.386], ["Zr", 0.0692, 0.2762, 0.4241], ["O", 0.4372, 0.3481, 0.6708], ["O", 0.1991, 0.1488, 0.6366], ["O", 0.9777, 0.1971, 0.5825], ["O", 0.859, 0.9041, 0.4862], ["Y", 0.5623, 0.5094, 0.7299], ["O", 0.0315, 0.0973, 0.7755], ["O", 0.8433, 0.6958, 0.872], ["Y", 0.9149, 0.9036, 0.393], ["O", 0.3558, 0.3928, 0.7675], ["O", 0.3852, 0.214, 0.3259], ["O", 0.4585, 0.2451, 0.5674], ["Zr", 0.0123, 0.3573, 0.649], ["O", 0.0399, 0.7555, 0.6847], ["O", 0.0725, 0.7434, 0.5777], ["O", 0.3016, 0.9399, 0.4876], ["Y", 0.0628, 0.923, 0.6269], ["O", 0.7272, 0.365, 0.3627], ["O", 0.1096, 0.1236, 0.3957], ["Zr", 0.7317, 0.8087, 0.633], ["O", 0.4773, 0.706, 0.8774], ["O", 0.6952, 0.8317, 0.3861], ["O", 0.8617, 0.7581, 0.5967], ["O", 0.0624, 0.8785, 0.4404], ["O", 0.3684, 0.1912, 0.455], ["O", 0.7609, 0.6814, 0.7692], ["O", 0.1759, 0.7745, 0.8864], ["O", 0.6811, 0.9382, 0.7797], ["O", 0.9276, 0.581, 0.4662], ["Y", 0.4995, 0.7982, 0.7224], ["Y", 0.3882, 0.5749, 0.6144], ["Zr", 0.8622, 0.3471, 0.3216], ["O", 0.3239, 0.6613, 0.5486], ["O", 0.3845, 0.5909, 0.3248], ["O", 0.2338, 0.6625, 0.4384], ["Zr", 0.041, 0.8182, 0.8629], ["Zr", 0.1693, 0.2384, 0.5724], ["Y", 0.9404, 0.7483, 0.512], ["Zr", 0.3189, 0.8565, 0.4197], ["Y", 0.8478, 0.0683, 0.725], ["O", 0.7354, 0.9292, 0.5699], ["O", 0.7792, 0.5001, 0.5661], ["O", 0.8149, 0.2953, 0.2487], ["Y", 0.0175, 0.409, 0.7917], ["Y", 0.516, 0.2535, 0.3927], ["O", 0.2738, 0.9544, 0.6488], ["O", 0.6649, 0.9344, 0.6702], ["O", 0.7419, 0.1194, 0.3359], ["O", 0.3229, 0.4144, 0.5381], ["O", 0.9023, 0.9395, 0.6728], ["O", 0.0835, 0.1737, 0.4932], ["O", 0.21, 0.8007, 0.3526], ["O", 0.3504, 0.8488, 0.7628], ["O", 0.5868, 0.6517, 0.5696], ["O", 0.0717, 0.8237, 0.7834], ["O", 0.1998, 0.3834, 0.6321], ["O", 0.4998, 0.6565, 0.7797], ["Zr", 0.187, 0.1311, 0.3231], ["Zr", 0.0222, 0.118, 0.8515], ["Y", 0.1914, 0.5667, 0.3578], ["O", 0.0036, 0.5506, 0.3179], ["O", 0.6447, 0.3827, 0.7677], ["O", 0.8615, 0.123, 0.4323], ["O", 0.7148, 0.6397, 0.4797], ["Y", 0.7259, 0.1029, 0.842], ["Zr", 0.7353, 0.3241, 0.7152], ["O", 0.9886, 0.4716, 0.5922], ["Zr", 0.2294, 0.9041, 0.7282], ["Y", 0.5074, 0.1248, 0.5072], ["O", 0.061, 0.3933, 0.4847], ["O", 0.0192, 0.7434, 0.2379], ["Zr", 0.6505, 0.9896, 0.4041], ["Y", 0.2932, 0.8147, 0.589], ["O", 0.8727, 0.7067, 0.3606], ["Zr", 0.6536, 0.774, 0.5057], ["O", 0.5153, 0.0624, 0.4166], ["O", 0.7033, 0.2848, 0.8786], ["O", 0.6413, 0.3512, 0.4719], ["O", 0.5077, 0.9805, 0.8693], ["Y", 0.8772, 0.4079, 0.5153], ["Zr", 0.9068, 0.6517, 0.7453], ["Y", 0.7644, 0.5392, 0.4143], ["O", 0.5561, 0.52, 0.8532], ["O", 0.826, 0.2115, 0.6654], ["O", 0.3526, 0.7244, 0.6537], ["Zr", 0.8606, 0.0823, 0.5138], ["O", 0.6398, 0.9413, 0.4801], ["O", 0.0962, 0.0032, 0.8823], ["O", 0.9542, 0.2532, 0.8502], ["O", 0.0554, 0.3083, 0.7223], ["O", 0.2919, 0.0944, 0.7312], ["O", 0.2248, 0.5496, 0.8225], ["O", 0.5523, 0.4902, 0.2338], ["O", 0.0443, 0.9376, 0.315], ["Y", 0.3331, 0.7721, 0.845], ["Zr", 0.9175, 0.5908, 0.6243], ["Y", 0.6681, 0.0753, 0.6119], ["O", 0.5854, 0.1905, 0.6677], ["O", 0.567, 0.6644, 0.6735], ["O", 0.1311, 0.0224, 0.549], ["H", 0.6326, 0.5155, 0.2139], ["H", 0.7046, 0.0849, 0.3016], ["H", 0.0086, 0.8081, 0.2175], ["H", 0.8331, 0.3114, 0.2116], ["H", 0.7359, 0.2929, 0.9142], ["H", 0.4857, 0.702, 0.9151], ["H", 0.4811, 0.0392, 0.8861], ["H", 0.2795, 0.2597, 0.8825]]}, "structure_after_r2scan": {"lattice_angstrom": [[11.424, 0.0, 0.0], [-5.712, 9.894, 0.0], [0.0, 0.0, 25.44]], "sites_fractional": [["W", 0.214, 0.6368, 0.0576], ["Se", 0.8823, 0.3044, 0.9928], ["Se", 0.8831, 0.3044, 0.1222], ["W", 0.3811, 0.9713, 0.0583], ["Se", 0.0471, 0.6369, 0.9921], ["Se", 0.0483, 0.6373, 0.1236], ["W", 0.2149, 0.1372, 0.0574], ["Se", 0.8824, 0.8063, 0.9924], ["Se", 0.8824, 0.8062, 0.1235], ["W", 0.3814, 0.4711, 0.0579], ["Se", 0.0482, 0.1374, 0.9915], ["Se", 0.0492, 0.1383, 0.1232], ["W", 0.5484, 0.8051, 0.058], ["Se", 0.2161, 0.4719, 0.9914], ["Se", 0.2154, 0.4712, 0.1236], ["W", 0.548, 0.3046, 0.0581], ["Se", 0.2158, 0.9708, 0.9919], ["Se", 0.2148, 0.9716, 0.1237], ["W", 0.7162, 0.6389, 0.0582], ["Se", 0.382, 0.3045, 0.992], ["Se", 0.3806, 0.3039, 0.1235], ["W", 0.8814, 0.9724, 0.0577], ["Se", 0.5497, 0.6379, 0.9931], ["Se", 0.5483, 0.6384, 0.1236], ["W", 0.7135, 0.1368, 0.0579], ["Se", 0.3808, 0.8045, 0.9925], ["Se", 0.3806, 0.8036, 0.1236], ["W", 0.8817, 0.472, 0.0579], ["Se", 0.5469, 0.1375, 0.9926], ["Se", 0.548, 0.1382, 0.124], ["W", 0.049, 0.8046, 0.0579], ["Se", 0.7149, 0.4721, 0.9922], ["Se", 0.7153, 0.4715, 0.1236], ["W", 0.0508, 0.305, 0.0573], ["Se", 0.714, 0.9713, 0.9919], ["Se", 0.7146, 0.9714, 0.1238], ["O", 0.2452, 0.4459, 0.4121], ["O", 0.781, 0.221, 0.7705], ["O", 0.4708, 0.0326, 0.5828], ["O", 0.1884, 0.2928, 0.2848], ["Zr", 0.2682, 0.5445, 0.4872], ["Y", 0.4114, 0.4355, 0.2951], ["O", 0.9312, 0.5544, 0.8138], ["O", 0.7399, 0.1942, 0.5335], ["Y", 0.2117, 0.2303, 0.7228], ["O", 0.476, 0.6518, 0.4631], ["Y", 0.5667, 0.464, 0.5311], ["O", 0.4622, 0.8338, 0.3879], ["Y", 0.6897, 0.7624, 0.8329], ["Zr", 0.4063, 0.175, 0.6388], ["Zr", 0.1567, 0.0717, 0.4718], ["O", 0.0062, 0.3624, 0.3608], ["Zr", 0.3739, 0.494, 0.8316], ["O", 0.8239, 0.9741, 0.8683], ["Y", 0.7216, 0.4772, 0.8521], ["O", 0.5429, 0.5086, 0.3713], ["O", 0.9476, 0.4701, 0.7128], ["O", 0.7647, 0.5277, 0.6805], ["Zr", 0.0282, 0.7537, 0.3129], ["O", 0.229, 0.2939, 0.8689], ["Zr", 0.5078, 0.6652, 0.3849], ["Zr", 0.0544, 0.2893, 0.4241], ["O", 0.4378, 0.3446, 0.6728], ["O", 0.1967, 0.1595, 0.6374], ["O", 0.9709, 0.2062, 0.5835], ["O", 0.8625, 0.9236, 0.4844], ["Y", 0.5635, 0.5113, 0.7293], ["O", 0.0254, 0.0896, 0.7764], ["O", 0.8359, 0.6956, 0.8759], ["Y", 0.9052, 0.9014, 0.3911], ["O", 0.36, 0.3893, 0.7685], ["O", 0.3659, 0.2251, 0.3276], ["O", 0.4571, 0.2594, 0.5658], ["Zr", 0.0113, 0.3698, 0.6556], ["O", 0.0279, 0.7516, 0.6823], ["O", 0.0678, 0.7536, 0.5735], ["O", 0.3164, 0.922, 0.4945], ["Y", 0.0604, 0.9332, 0.6258], ["O", 0.7126, 0.3651, 0.3606], ["O", 0.0859, 0.1293, 0.3957], ["Zr", 0.7278, 0.8195, 0.6321], ["O", 0.4767, 0.704, 0.8771], ["O", 0.691, 0.8441, 0.3854], ["O", 0.8576, 0.7681, 0.5949], ["O", 0.0635, 0.8876, 0.4411], ["O", 0.3463, 0.169, 0.453], ["O", 0.7656, 0.6797, 0.7683], ["O", 0.1751, 0.77, 0.8878], ["O", 0.6805, 0.9346, 0.7802], ["O", 0.9172, 0.5804, 0.4637], ["Y", 0.5008, 0.8009, 0.7237], ["Y", 0.3862, 0.5899, 0.6135], ["Zr", 0.8508, 0.3539, 0.3192], ["O", 0.3152, 0.6663, 0.5476], ["O", 0.3774, 0.6015, 0.3244], ["O", 0.2316, 0.6679, 0.4359], ["Zr", 0.0339, 0.7996, 0.8595], ["Zr", 0.1643, 0.2515, 0.5743], ["Y", 0.9351, 0.7512, 0.509], ["Zr", 0.3146, 0.8646, 0.4209], ["Y", 0.8484, 0.0722, 0.7265], ["O", 0.7316, 0.9406, 0.5693], ["O", 0.7727, 0.5179, 0.5595], ["O", 0.7966, 0.3045, 0.2462], ["Y", 0.0131, 0.41, 0.7959], ["Y", 0.502, 0.2558, 0.392], ["O", 0.2636, 0.957, 0.6459], ["O", 0.6636, 0.9421, 0.6708], ["O", 0.7416, 0.1256, 0.3343], ["O", 0.3215, 0.4221, 0.5368], ["O", 0.9, 0.9481, 0.671], ["O", 0.0736, 0.1921, 0.4937], ["O", 0.2004, 0.8012, 0.3521], ["O", 0.3474, 0.8438, 0.7624], ["O", 0.5844, 0.6655, 0.5672], ["O", 0.0711, 0.8135, 0.7803], ["O", 0.1955, 0.4013, 0.6301], ["O", 0.4989, 0.6523, 0.7789], ["Zr", 0.1695, 0.1427, 0.3229], ["Zr", 0.0207, 0.1088, 0.8526], ["Y", 0.1829, 0.5769, 0.3556], ["O", 0.9921, 0.5567, 0.3148], ["O", 0.6666, 0.4018, 0.7699], ["O", 0.8476, 0.1476, 0.4354], ["O", 0.716, 0.6568, 0.4747], ["Y", 0.725, 0.0964, 0.8442], ["Zr", 0.7318, 0.3173, 0.7176], ["O", 0.9681, 0.4769, 0.5997], ["Zr", 0.2243, 0.8943, 0.7251], ["Y", 0.4997, 0.1315, 0.5077], ["O", 0.0572, 0.4099, 0.4857], ["O", 0.0388, 0.7661, 0.2354], ["Zr", 0.6471, 0.0037, 0.4038], ["Y", 0.2901, 0.8291, 0.5823], ["O", 0.8691, 0.7114, 0.3593], ["Zr", 0.6543, 0.7881, 0.5035], ["O", 0.5103, 0.0716, 0.4161], ["O", 0.716, 0.2867, 0.8806], ["O", 0.6172, 0.3586, 0.4675], ["O", 0.5055, 0.9776, 0.8699], ["Y", 0.8752, 0.4178, 0.5183], ["Zr", 0.9042, 0.6358, 0.7462], ["Y", 0.7538, 0.5411, 0.4118], ["O", 0.5553, 0.5183, 0.8543], ["O", 0.8238, 0.2214, 0.667], ["O", 0.3586, 0.7433, 0.6514], ["Zr", 0.8533, 0.0959, 0.5153], ["O", 0.6357, 0.9512, 0.4799], ["O", 0.0887, 0.9852, 0.879], ["O", 0.9533, 0.246, 0.8512], ["O", 0.0534, 0.3029, 0.7239], ["O", 0.281, 0.0821, 0.7324], ["O", 0.2242, 0.5457, 0.8231], ["O", 0.544, 0.4869, 0.2341], ["O", 0.0364, 0.9455, 0.3157], ["Y", 0.3312, 0.7697, 0.8451], ["Zr", 0.9021, 0.6067, 0.6208], ["Y", 0.6629, 0.0846, 0.6143], ["O", 0.5779, 0.1888, 0.6706], ["O", 0.5669, 0.669, 0.6725], ["O", 0.1301, 0.0404, 0.5483], ["H", 0.6218, 0.4986, 0.2154], ["H", 0.7043, 0.0886, 0.3001], ["H", 0.0077, 0.8116, 0.2124], ["H", 0.8288, 0.302, 0.2115], ["H", 0.7737, 0.3053, 0.9109], ["H", 0.4874, 0.7023, 0.9147], ["H", 0.4783, 0.0352, 0.8872], ["H", 0.2812, 0.2528, 0.8801]]}, "definitions": "The barrier for holes is the channel's valence edge less the insulator's, and that for electrons is the insulator's conduction edge less the channel's. By our own rule, the glass's valence edge passes over one filled level for every 20 anions, which in oxides usually puts it 0.2 to 0.7 eV under the highest, and with nitrogen can put it further. Its conduction edge passes over up to as many empty levels that are spread over fewer than ten atoms.", "run_times": ["r²SCAN and HSE06 on the channel in our DFT code, 2 runs (3 to 12 atoms): 24 to 45 s each on 16 vCPUs (AMD EPYC, Intel Xeon).", "melt, quench and vibrations of the glass with PET-MAD, 6 runs (99 atoms): 1,968 to 2,516 s each on 4 vCPUs (AMD EPYC).", "r²SCAN relaxation of the glass in our DFT code, 6 runs (99 atoms): 97 to 996 s each on 16 vCPUs (AMD EPYC, Intel Xeon).", "levels of the glass in our DFT code, once with HSE06 and twice with dielectric-dependent PBE0, 6 runs (99 atoms): 216 to 471 s each on 16 vCPUs (AMD EPYC, Intel Xeon).", "melt and quench of the film with PET-MAD, 16 runs (133 atoms): 1,495 to 4,224 s each on 4 vCPUs (AMD EPYC).", "relaxation of the sheet on the film with PET-MAD and D3, 16 runs (169 atoms): 485 to 996 s each on 4 vCPUs (AMD EPYC).", "r²SCAN+rVV10 relaxation of the stack in our DFT code, 16 runs (169 atoms): 69 to 184 s each on 16 vCPUs (AMD EPYC, Intel Xeon)."]}